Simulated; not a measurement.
{"formula": "Ni5AlSi", "space_group": "P4/mmm", "property": "relaxed structure and formation energy", "method": {"name": "r²SCAN", "program": "dft", "known_error": "On alloys and other crystals with few anions or none in our tests, it missed measured formation enthalpies by 0.05 eV per atom and volumes by 1.5% on average. Its competing phases and elements may have used any of our builds. Put on one zero, their energies agreed within 0.13 meV per atom in nine of ten, but about one magnetic run in fifty ended in another state."}, "notes": ["A learned potential took the relaxation's first steps, and DFT finished it. No distortion of lower symmetry was looked for, except any that an order of spins or orbitals brings, so the crystal may be unstable against one.", "The hull is built from a list of measured and predicted phases of these elements, in the same method. Most of those were relaxed by a learned potential and then loosely by DFT, which in a few left the potential's cell as it was.", "In our tests the cohesive energies of 22 transition metals missed by 0.4 eV per atom on average, and a compound carries its elements' errors in proportion.", "The states at the Fermi level are averaged over about 0.1 eV.", "A label such as Ni1 counts that element's sites, in the structure's order.", "The formation energy is relative to ferromagnetic fcc Ni, fcc Al and diamond Si.", "Our list of phases has no other structure of this formula, so none was compared."], "caution": "Some of these results are doubtful; see the notes after them.", "values": {"formation_energy_eV_per_atom": -0.404, "energy_above_hull_meV_per_atom": 68, "cohesive_energy_eV_per_atom": 4.91, "band_gap_eV": 0.0, "states_at_fermi_level_per_eV_per_atom": 0.65, "unenhanced_sommerfeld_coefficient_mJ_per_K2_per_mol_of_atoms": 1.54, "density_g_per_cm3": 7.22, "volume_Å3_per_atom": 11.46, "magnetic_order": "ferromagnetic", "kind_of_order_is_decided_in_this_method": false, "net_moment_μB_per_formula_unit": 0.31, "dimensions_of_bonding": 3, "is_polar": false, "nearest_neighbours_Å": {"Ni–Si": 2.26, "Ni–Al": 2.5, "Ni–Ni": 2.5}, "neighbours": {"Ni1": "8 Ni at 2.50 Å and 4 Al at 2.55 Å [cuboctahedron]", "Ni2": "2 Si at 2.26 Å (106° apart), 7 Ni (2 at 2.50, 4 at 2.55 and 1 at 2.72 Å) and 2 Al at 2.50 Å", "Al": "12 Ni (8 at 2.50 and 4 at 2.55 Å) [cuboctahedron]", "Si": "8 Ni at 2.26 Å [cube]"}, "shortest_distances_of_other_pairs_Å": {"Al–Al": 3.6, "Si–Si": 3.6}, "lowest_mixture_of_other_formulas": [{"formula": "Ni6AlSi", "space_group": "P4/mmm", "share_of_atoms": 0.571, "formation_energy_eV_per_atom": -0.431, "structure_is_from": "the Materials Project"}, {"formula": "Ni4AlSi", "space_group": "Pmc2_1", "share_of_atoms": 0.429, "formation_energy_eV_per_atom": -0.527, "structure_is_by_analogy": true}], "energy_above_that_mixture_meV_per_atom": 68}, "structure": {"cell": {"a": 3.599, "c": 6.19}, "sites": [["Ni", "1a", 0, 0, 0], ["Ni", "4i", 0, 0.5, 0.28], ["Al", "1c", 0.5, 0.5, 0], ["Si", "1b", 0, 0, 0.5]], "relaxed_in": "r²SCAN", "before_relaxation": {"source": "a guess, made by putting other elements into a known structure and scaling its cell", "space_group": "P4/mmm", "cell": {"a": 3.679, "c": 6.284}, "sites": [["Ni", "1a", 0, 0, 0], ["Ni", "4i", 0, 0.5, 0.2867], ["Al", "1c", 0.5, 0.5, 0], ["Si", "1b", 0, 0, 0.5]]}}, "notes_on_the_results": {"notes": ["The magnetic order is undecided, since the lowest states are too close to rank with confidence. DFT often gives a metal weak moments that the real one lacks, so this one's may not be real."]}, "run_times": {"relaxation_and_ground_state": ["The learned potential PET-OMat, first guess at the structure, which DFT may not use (7 atoms): 6 s on 4 vCPUs (AMD EPYC).", "r²SCAN single point, 13 runs: from 6 s (7 atoms, 384 k-points, light settings) to 22 s (7 atoms, 1,152 k-points, spin-polarised) on 4 vCPUs (AMD EPYC), summing to 2.5 min.", "r²SCAN relaxation (7 atoms, 486 k-points, 6 steps): 14 s on 4 vCPUs (AMD EPYC).", "r²SCAN single point with band energies (7 atoms, 1,152 k-points, bands at 260 k-points, spin-polarised): 16 s on 16 vCPUs (AMD EPYC).", "Together these used 15 vCPU-minutes."]}}